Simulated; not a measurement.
{"formula": "Ru7IrO16", "space_group": "Immm", "property": "phonon spectrum", "method": {"name": "harmonic phonons by finite displacements in r²SCAN", "program": "The DFT code for the forces and phonopy 4.13 for the interpolation, with our own scripts for the force constants and sums", "known_error": "In our tests on crystals that r²SCAN makes magnetic metals, the highest optical frequency at Γ, without any longitudinal shift, was typically 4% from the measured one and at worst 19% (12 crystals), but it gave a stable ferromagnet (hcp Co) a large imaginary mode in two programs."}, "notes": ["The force constants are from frozen waves at 5 distinct wavevectors, on a superlattice that is at least 12 Å across.", "The electrons are smeared by 0.15 eV, which weakens any anomaly that comes from the Fermi surface.", "The sums over the modes are given whether or not the crystal survives to each temperature, and leave out anharmonicity, thermal expansion, the electrons' part and the spins' part.", "The forces are those of its calculated ferrimagnetic order at 0 K.", "The k-points can move a metal's low modes far: in our tests a denser mesh raised one by half in one metal, and made a large imaginary one real in another.", "The spectrum is that of this magnetic state, and weak moments that the real metal lacks could hide an instability.", "An instability that the Fermi surface causes between the calculated wavevectors could be missed, as could a weak one to a uniform strain.", "The Debye temperature is that of a Debye spectrum with the same mean frequency, and can lie far from the usual one, which rests on the sound waves.", "The dispersion's lines are in the reciprocal axes of the conventional cell, and run from Γ up to the wave that doubles the primitive cell. A point with * is interpolated, which is least sure for the lowest branches, and can make a real mode imaginary.", "Wavevectors q are in the reciprocal axes of the conventional cell.", "The values leave out spin–orbit coupling.", "The remaining notes are on the crystal's structure and ground state.", "Without a U, r²SCAN can turn an insulating oxide or halide with moments into a metal.", "The magnetic orders were compared without spin–orbit coupling, which is strong on Ru, and can change which is lowest.", "r²SCAN can give a metal moments that are too large, or that the real one lacks, and can choose the wrong order."], "caution": "Some of these results are doubtful; see the notes after them.", "structure": {"cell": {"a": 6.351, "b": 6.353, "c": 12.48}, "sites": [["Ru", "2a", 0, 0, 0], ["Ru", "4i", 0, 0, 0.2495], ["Ru", "4j", 0.5, 0, 0.1246], ["Ru", "4j", 0.5, 0, 0.3746], ["Ir", "2c", 0.5, 0.5, 0], ["O", "4e", 0.3042, 0, 0], ["O", "4f", 0.1944, 0.5, 0], ["O", "8l", 0, 0.1956, 0.1251], ["O", "8l", 0, 0.1943, 0.3746], ["O", "8m", 0.3055, 0, 0.2497]], "relaxed_in": "r²SCAN", "starting_structure": "an ordered model of a disordered alloy, made by putting other elements into a structure from the Materials Project or the Crystallography Open Database and relaxing it with the learned potential PET-OMat"}, "values": {"has_imaginary_modes": false, "highest_frequency_cm-1": 720, "optical_frequencies_at_gamma_cm-1": [127, 129, 136, 138, 180, 183, 201, 214, 215, 226, 230, 240, 242, 246, 246, 248, 254, 256, 289, 292, 316, 319, 322, 325, 327, 329, 338, 340, 361, 369, 392, 397, 397, 403, 413, 414, 415, 499, 503, 508, 508, 508, 509, 515, 516, 524, 528, 535, 539, 544, 568, 591, 612, 617, 624, 629, 638, 643, 644, 646, 652, 659, 661, 669, 684, 685, 692, 693, 710], "frequencies_at_zone_boundary_cm-1": {"q = (1/2, 0, 1/2)": [74, 80, 125, 132, 161, 166, 176, 182, 183, 187, 208, 214, 219, 221, 223, 230, 233, 236, 240, 242, 290, 292, 298, 300, 305, 306, 330, 337, 345, 348, 348, 352, 352, 363, 394, 406, 411, 413, 414, 424, 501, 501, 502, 515, 520, 522, 525, 535, 536, 542, 548, 554, 566, 571, 577, 597, 628, 631, 637, 639, 645, 646, 648, 652, 653, 656, 672, 677, 680, 692, 700, 720], "q = (0, 1/2, 1/2)": [75, 81, 121, 134, 166, 170, 174, 186, 189, 191, 194, 211, 213, 220, 226, 232, 233, 236, 240, 244, 292, 293, 298, 302, 305, 307, 315, 338, 342, 345, 351, 353, 358, 361, 394, 402, 409, 410, 418, 418, 493, 504, 504, 507, 514, 519, 521, 522, 534, 537, 550, 562, 572, 575, 577, 610, 622, 628, 630, 637, 645, 647, 652, 654, 654, 659, 667, 676, 684, 691, 693, 693], "q = (0, 0, 1)": [77, 81, 110, 111, 118, 118, 134, 144, 198, 206, 207, 211, 218, 222, 254, 263, 267, 269, 270, 275, 278, 278, 280, 281, 303, 307, 307, 312, 318, 324, 346, 348, 369, 376, 376, 377, 400, 402, 441, 445, 493, 498, 498, 502, 502, 510, 520, 528, 532, 539, 540, 544, 552, 576, 594, 609, 619, 623, 627, 636, 642, 642, 643, 651, 656, 656, 670, 683, 684, 693, 696, 699], "q = (1/2, 1/2, 0)": [131, 142, 148, 165, 168, 170, 172, 174, 182, 192, 193, 215, 215, 216, 218, 224, 225, 229, 263, 273, 283, 285, 298, 299, 307, 307, 311, 316, 326, 327, 344, 350, 394, 394, 395, 395, 404, 406, 412, 415, 503, 512, 519, 520, 521, 522, 544, 545, 548, 550, 550, 564, 567, 569, 577, 579, 627, 638, 640, 645, 646, 648, 651, 652, 657, 670, 675, 679, 680, 680, 690, 718]}, "dispersion_cm-1": {"(ζ, 0, 0)": {"ζ = 0": [0, 0, 0, 127, 129, 136, 138, 180, 183, 201, 214, 215, 226, 230, 240, 242, 246, 246, 248, 254, 256, 289, 292, 316, 319, 322, 325, 327, 329, 338, 340, 361, 369, 392, 397, 397, 403, 413, 414, 415, 499, 503, 508, 508, 508, 509, 515, 516, 524, 528, 535, 539, 544, 568, 591, 612, 617, 624, 629, 638, 643, 644, 646, 652, 659, 661, 669, 684, 685, 692, 693, 710], "ζ = 1/2*": [56, 95, 118, 128, 148, 160, 167, 180, 198, 206, 209, 213, 218, 218, 226, 229, 241, 241, 248, 259, 277, 280, 290, 296, 305, 306, 311, 333, 348, 350, 354, 357, 361, 383, 383, 398, 404, 411, 416, 433, 498, 505, 505, 507, 520, 523, 533, 533, 537, 545, 548, 554, 565, 572, 575, 598, 625, 627, 637, 641, 641, 647, 648, 650, 658, 662, 669, 677, 682, 693, 697, 719], "ζ = 1": [77, 81, 110, 111, 118, 118, 134, 144, 198, 206, 207, 211, 218, 222, 254, 263, 267, 269, 270, 275, 278, 278, 280, 281, 303, 307, 307, 312, 318, 324, 346, 348, 369, 376, 376, 377, 400, 402, 441, 445, 493, 498, 498, 502, 502, 510, 520, 528, 532, 539, 540, 544, 552, 576, 594, 609, 619, 623, 627, 636, 642, 642, 643, 651, 656, 656, 670, 683, 684, 693, 696, 699]}, "(0, ζ, 0)": {"ζ = 0": [0, 0, 0, 127, 129, 136, 138, 180, 183, 201, 214, 215, 226, 230, 240, 242, 246, 246, 248, 254, 256, 289, 292, 316, 319, 322, 325, 327, 329, 338, 340, 361, 369, 392, 397, 397, 403, 413, 414, 415, 499, 503, 508, 508, 508, 509, 515, 516, 524, 528, 535, 539, 544, 568, 591, 612, 617, 624, 629, 638, 643, 644, 646, 652, 659, 661, 669, 684, 685, 692, 693, 710], "ζ = 1/2*": [56, 95, 119, 127, 158, 161, 170, 178, 195, 199, 199, 216, 217, 223, 224, 227, 245, 249, 251, 253, 270, 282, 292, 296, 305, 307, 308, 337, 344, 350, 352, 357, 361, 374, 380, 397, 403, 408, 417, 432, 495, 502, 508, 512, 512, 516, 521, 529, 529, 536, 552, 560, 569, 575, 577, 611, 621, 622, 635, 640, 645, 645, 649, 652, 654, 665, 671, 682, 683, 685, 691, 693], "ζ = 1": [77, 81, 110, 111, 118, 118, 134, 144, 198, 206, 207, 211, 218, 222, 254, 263, 267, 269, 270, 275, 278, 278, 280, 281, 303, 307, 307, 312, 318, 324, 346, 348, 369, 376, 376, 377, 400, 402, 441, 445, 493, 498, 498, 502, 502, 510, 520, 528, 532, 539, 540, 544, 552, 576, 594, 609, 619, 623, 627, 636, 642, 642, 643, 651, 656, 656, 670, 683, 684, 693, 696, 699]}, "(0, 0, ζ)": {"ζ = 0": [0, 0, 0, 127, 129, 136, 138, 180, 183, 201, 214, 215, 226, 230, 240, 242, 246, 246, 248, 254, 256, 289, 292, 316, 319, 322, 325, 327, 329, 338, 340, 361, 369, 392, 397, 397, 403, 413, 414, 415, 499, 503, 508, 508, 508, 509, 515, 516, 524, 528, 535, 539, 544, 568, 591, 612, 617, 624, 629, 638, 643, 644, 646, 652, 659, 661, 669, 684, 685, 692, 693, 710], "ζ = 1/2*": [55, 55, 92, 95, 115, 166, 166, 172, 179, 181, 182, 210, 212, 224, 225, 247, 252, 262, 263, 280, 285, 288, 294, 299, 310, 312, 320, 322, 340, 343, 344, 345, 350, 352, 388, 400, 402, 410, 433, 435, 495, 497, 500, 502, 512, 514, 519, 522, 523, 529, 534, 543, 550, 575, 591, 610, 625, 628, 631, 631, 637, 644, 645, 653, 653, 657, 669, 680, 684, 690, 699, 708], "ζ = 1": [77, 81, 110, 111, 118, 118, 134, 144, 198, 206, 207, 211, 218, 222, 254, 263, 267, 269, 270, 275, 278, 278, 280, 281, 303, 307, 307, 312, 318, 324, 346, 348, 369, 376, 376, 377, 400, 402, 441, 445, 493, 498, 498, 502, 502, 510, 520, 528, 532, 539, 540, 544, 552, 576, 594, 609, 619, 623, 627, 636, 642, 642, 643, 651, 656, 656, 670, 683, 684, 693, 696, 699]}}, "density_of_states": {"bin_width_cm-1": 40, "percent_of_modes": [0, 1, 2, 4, 7, 9, 5, 9, 6, 6, 6, 0, 8, 9, 5, 6, 11, 6]}, "mean_frequency_cm-1": 416, "mean_frequency_by_element_cm-1": {"Ru": 254, "Ir": 204, "O": 500}, "debye_temperature_of_the_mean_frequency_K": 797, "widest_gap_cm-1": 45, "branch_groups": [{"branches": 40, "range_cm-1": [0, 445], "kinetic_energy_percent": {"Ru": 49, "O": 44}}, {"branches": 32, "range_cm-1": [490, 720], "kinetic_energy_percent": {"O": 95}}], "zero_point_energy_meV_per_atom": 77.3, "vibrational_free_energy_meV_per_atom": {"50 K": 77, "100 K": 77, "200 K": 71, "298 K": 59, "600 K": -12, "1000 K": -161}, "vibrational_entropy_J_per_K_mol_atoms": {"50 K": 0.5, "100 K": 2.6, "200 K": 8.8, "298 K": 14.9, "600 K": 29.3, "1000 K": 41.3}, "isochoric_heat_capacity_J_per_K_mol_atoms": {"50 K": 1.3, "100 K": 5.3, "200 K": 13.0, "298 K": 17.7, "600 K": 22.7, "1000 K": 24.1}, "isochoric_specific_heat_at_298_K_J_per_g_K": 0.368, "mean_on_site_force_constant_N_per_m": {"Ru": 460, "Ir": 632, "O": 257}, "rms_displacement_along_one_axis_at_298_K_Å": {"Ru": 0.048, "Ir": 0.045, "O": 0.065}, "rms_displacement_along_one_axis_at_0_K_Å": {"Ru": 0.028, "Ir": 0.024, "O": 0.05}, "rms_displacement_by_axis_at_298_K_Å": {"Ru": {"a": 0.049, "b": 0.05, "c": 0.045}, "Ir": {"a": 0.047, "b": 0.046, "c": 0.042}, "O": {"a": 0.067, "b": 0.067, "c": 0.059}}}, "ground_state": {"method": "r²SCAN", "program": "dft", "energy_above_hull_meV_per_atom": 0, "magnetic_order": "ferrimagnetic"}, "notes_on_the_results": {"notes": ["The zone's boundary is listed only where a wave doubles the cell. The softest mode there has 49% of its kinetic energy on Ru, 34% on Ir and 17% on O, and moves the atoms mostly along b.", "It's calculated as a metal, without LO–TO splitting, so if the real crystal has a gap, the top of each band of modes may be too low."]}, "run_times": {"this_property": ["r²SCAN single point, 108 runs (spin-polarised): from 50 s (24 atoms, 384 k-points) to 16 min (48 atoms, 192 k-points) on 16 vCPUs, summing to 10 h.", "phonopy, phonon spectrum and thermal properties from given force constants (24 atoms): 4 s on 4 vCPUs (Intel Xeon).", "phonopy, phonon density of states from given force constants (24 atoms): 3 s on 4 vCPUs (Intel Xeon).", "phonopy, phonon dispersion from given force constants (24 atoms): 2 s on 4 vCPUs (Intel Xeon).", "Together these used 168 vCPU-hours."]}}